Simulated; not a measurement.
{"formula": "Zr2PdCu2", "space_group": "P4/mbm", "property": "relaxed structure and formation energy", "method": {"name": "r²SCAN", "program": "dft", "known_error": "On alloys and other crystals with few anions or none in our tests, it missed measured formation enthalpies by 0.05 eV per atom and volumes by 1.5% on average. Its competing phases and elements may have used any of our builds. Put on one zero, their energies agreed within 0.13 meV per atom in nine of ten, but about one magnetic run in fifty ended in another state."}, "notes": ["A learned potential took the relaxation's first steps, and DFT finished it. No distortion of lower symmetry was looked for, except any that an order of spins or orbitals brings, so the crystal may be unstable against one.", "The hull is built from a list of measured and predicted phases of these elements, in the same method. Most of those were relaxed by a learned potential and then loosely by DFT, which in a few left the potential's cell as it was.", "In our tests the cohesive energies of 22 transition metals missed by 0.4 eV per atom on average, and a compound carries its elements' errors in proportion.", "The states at the Fermi level are averaged over about 0.1 eV.", "The formation energy is relative to ω-Zr (lower in r²SCAN than its usual form), fcc Pd (ferromagnetic in r²SCAN, unlike the real metal; the moments lower that metal by about 10 meV per Pd atom) and fcc Cu.", "Our list of phases has no other structure of this formula, so none was compared."], "structure": {"cell": {"a": 6.912, "c": 3.497}, "sites": [["Zr", "4g", 0.1749, 0.6749, 0], ["Pd", "2b", 0, 0, 0.5], ["Cu", "4h", 0.3756, 0.8756, 0.5]], "relaxed_in": "r²SCAN", "before_relaxation": {"source": "a calculated one from the Alexandria database", "space_group": "P4/mbm", "cell": {"a": 6.958, "c": 3.536}, "sites": [["Zr", "4g", 0.1749, 0.6749, 0], ["Pd", "2b", 0, 0, 0.5], ["Cu", "4h", 0.3755, 0.8755, 0.5]]}}, "values": {"formation_energy_eV_per_atom": -0.317, "energy_above_hull_meV_per_atom": 64, "cohesive_energy_eV_per_atom": 4.97, "band_gap_eV": 0.0, "states_at_fermi_level_per_eV_per_atom": 0.83, "unenhanced_sommerfeld_coefficient_mJ_per_K2_per_mol_of_atoms": 1.95, "density_g_per_cm3": 8.27, "volume_Å3_per_atom": 16.71, "magnetic_order": "none", "dimensions_of_bonding": 3, "is_polar": false, "nearest_neighbours_Å": {"Cu–Cu": 2.43, "Zr–Cu": 2.63, "Pd–Cu": 2.73}, "neighbours": {"Zr": "6 Cu (2 at 2.63 and 4 at 2.73 Å), 4 Pd at 3.09 Å and 3 Zr (1 at 3.42 and 2 at 3.50 Å)", "Pd": "4 Cu at 2.73 Å, 8 Zr at 3.09 Å and 2 Pd at 3.50 Å", "Cu": "1 Cu at 2.43 Å, 6 Zr (2 at 2.63 and 4 at 2.73 Å) and 2 Pd at 2.73 Å"}, "lowest_mixture_of_other_formulas": [{"formula": "ZrPd", "space_group": "Cmcm", "share_of_atoms": 0.4, "formation_energy_eV_per_atom": -0.68, "structure_is_from": "the Materials Project"}, {"formula": "Zr3Cu8", "space_group": "Pnma", "share_of_atoms": 0.339, "formation_energy_eV_per_atom": -0.181, "structure_is_from": "the Materials Project"}, {"formula": "Zr7Cu10", "space_group": "Cmce", "share_of_atoms": 0.262, "formation_energy_eV_per_atom": -0.183, "structure_is_from": "the Materials Project"}], "energy_above_that_mixture_meV_per_atom": 64}, "notes_on_the_results": {"notes": ["No lower state came from starting with parallel or opposed spins."]}, "run_times": {"relaxation_and_ground_state": ["The learned potential PET-MAD, first guess at the structure, which DFT may not use (10 atoms): 17 s on 4 vCPUs (Intel Xeon).", "r²SCAN single point, 11 runs: from 13 s (10 atoms, 180 k-points, light settings) to 59 s (20 atoms, 96 k-points, spin-polarised, light settings) on 4 vCPUs (Intel Xeon), summing to 5.5 min.", "r²SCAN single point (20 atoms, 96 k-points, spin-polarised, light settings): 11 s on 16 vCPUs (AMD EPYC).", "r²SCAN relaxation (10 atoms, 216 k-points, 6 steps): 30 s on 4 vCPUs (Intel Xeon).", "r²SCAN single point with band energies (10 atoms, 252 k-points, bands at 148 k-points): 14 s on 16 vCPUs (AMD EPYC).", "Together these used 32 vCPU-minutes."]}}